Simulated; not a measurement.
{"material": "amorphous SiO₂/largely crystalline HfO₂ with an oxide layer of 75% Ce and 25% Gd", "family": "dipole layers between amorphous silica and largely crystalline hafnia", "design": {"dopant": "Ce", "codopant": "Gd", "share": 25}, "added_cations_1e14_per_cm2": {"Ce": 5.44, "Gd": 1.81}, "method": "Learned potentials made this structure. NEP89 quenched the two films, and PET-MAD relaxed them, and then, with every mass set to 25 u, melted the middle of the stack at 5000 K, held it at 3200 K for 4.5 ps, cooled it to 1400 K in 9 ps and then to 100 K, and relaxed it. r²SCAN in VASP at 420 eV (PAW, Γ point, dipole correction) then relaxed it for up to 12 steps, towards 0.12 eV/Å. Atoms tagged 0 stayed where the potentials put them, and those tagged 2 moved as one body. A threshold shift is the vacuum step of a blank, which is the same stack with a layer of HfO₂, less this stack's. The learned potential is poor for open 4f shells, so it melted Y in place of Gd, and only the DFT relaxation tells the two apart. There Gd is trivalent, with its 4f electrons held in the core, so their levels are left out of the gap. Our DFT code has no PAW file of Eu, Gd or Yb with 4f in the core, so VASP calculated these cells. The undoped ones are our DFT code's.", "check_against_measurements": "This method missed its check: for six elements, differences between mean shifts were 0.32 V off, where 0.25 was allowed and predicting no change gives 0.44. That supports a large change's direction, and not its size. The other quantities are unchecked. No measured shift was compared for Ce. Measured with Gd alone, in other stacks: about −0.35 V from a cap of unknown dose, though +0.11 V without the gate's silicon overlayer (Caraveo-Frescas et al., Applied Physics Letters, 2012).", "limits": "There is no silicon channel, gate metal or fixed charge, and the layer was put at the interface by hand. The potentials have no explicit long-range electrostatics. PET-MAD's energies favour large dipoles more than r²SCAN's do, so it probably exaggerates differences between layers. The slab's free faces can set its gap. The melt's height is fixed by an assumed volume for each oxide, which the added thickness mostly repeats.", "note": "This is one small glass. Its step scatters from glass to glass by 0.6 to 1.2 V, depending on the layer, so only the mean of many is a prediction. A state's shares are of its weight inside VASP's PAW spheres, and another division would give other shares.", "zero_of_the_shifts": "The blank only adds HfO₂ to HfO₂, which should shift nothing, yet its vacuum step lies 0.26 ± 0.05 V from that of the stack with no layer, for an unknown cause. So the zero of these shifts is unsure by about that much, and those from the blank were mostly more negative than the measured ones.", "threshold_shift_of_all_cells_V": {"mean": -0.508, "standard_error": 0.065, "cells": 121, "mean_from_the_stack_with_no_layer": -0.233}, "r2SCAN": {"vacuum_step_hafnia_less_silica_eV": -1.224, "slab_gap_eV": 1.32, "highest_filled_state_shares": {"Si": 0.0, "O": 0.95, "Hf": 0.05, "Ce": 0.0, "Gd": 0.0}, "lowest_empty_state_shares": {"Si": 0.0, "O": 0.01, "Hf": 0.0, "Ce": 0.99, "Gd": 0.0}, "threshold_shift_V": -0.797, "largest_force_left_eV_per_angstrom": 0.287, "dopants": {"Ce": {"effective_coordination_number": 4.57, "oxygen_bond_angstrom": 2.216, "share_of_its_oxygens_on_Si": 0.65, "share_of_its_oxygens_on_Hf": 0.17}, "Gd": {"effective_coordination_number": 5.07, "oxygen_bond_angstrom": 2.281, "share_of_its_oxygens_on_Si": 0.36, "share_of_its_oxygens_on_Hf": 0.45}}, "Si_O_Si_bridges": 39, "oxygens_on_one_Si": 18, "O_O_bonds": 0}, "structure_from_the_learned_potentials": {"cell_angstrom": [10.5, 10.5, 29.0], "elements": "Si O O Si O O Si O O O O O O O O O O O Si Si O Si O O O O Si Si O O Si O O Si Si O Si O Si Si O O O O Si Si O O O O O O O Si Si O O O Si Si Si O O Si O O O Si O O O Si O Hf Hf O Hf O O O Hf O O Hf O O O O O O Hf Hf Hf O O O O Hf O Hf Hf O O Hf Hf O O Hf O Hf Hf O Hf O Hf O Hf O O O O O Hf O O Hf O O O Hf O O O O O O O O O O O Hf O Hf Ce Ce Ce O Gd O O O O O O O O Ce Ce Gd O O O Ce O O O", "tags": "11011001011100100110111101100100010001010000011110010010001101101000101011122212211221222112121122221112122112222112111122112212112121122122111211111111111111111111111", "positions_angstrom": [[10.263, 9.245, 16.359], [3.623, 6.675, 9.565], [6.627, 9.704, 5.206], [0.563, 0.8, 11.13], [9.292, 6.349, 11.744], [6.718, 4.893, 7.4], [4.509, 2.993, 8.113], [5.929, 2.806, 8.849], [7.6, 8.615, 7.497], [2.634, 5.866, 14.782], [7.886, 1.933, 18.249], [3.629, 7.746, 16.402], [5.556, 5.339, 5.062], [1.045, 4.351, 5.723], [4.259, 9.958, 9.731], [8.348, 3.036, 8.063], [1.243, 9.675, 5.337], [7.179, 4.551, 10.123], [3.115, 4.314, 11.657], [0.204, 8.68, 6.113], [4.644, 3.985, 11.13], [8.33, 0.057, 12.61], [3.213, 1.128, 14.303], [3.411, 5.805, 12.2], [4.457, 6.346, 7.182], [9.847, 0.384, 12.124], [4.498, 0.528, 15.085], [7.862, 9.688, 6.282], [9.864, 2.401, 6.026], [10.171, 4.807, 9.702], [4.021, 10.445, 8.222], [7.293, 3.114, 5.614], [2.915, 6.08, 5.089], [0.705, 3.558, 9.643], [3.371, 5.82, 8.245], [4.822, 3.277, 6.533], [7.117, 3.914, 8.643], [0.851, 10.126, 10.046], [1.555, 5.878, 5.979], [9.708, 6.292, 10.17], [3.652, 4.265, 8.662], [3.831, 10.454, 5.102], [1.917, 5.953, 7.56], [3.85, 1.557, 8.312], [6.113, 4.17, 6.061], [2.736, 9.072, 16.538], [6.508, 8.287, 9.989], [0.149, 3.368, 15.397], [8.172, 0.559, 14.157], [1.891, 1.73, 5.955], [5.171, 9.845, 7.241], [1.969, 4.099, 10.525], [8.015, 0.734, 6.771], [0.844, 2.901, 6.459], [3.117, 1.676, 12.781], [9.223, 9.119, 5.604], [2.683, 10.059, 7.387], [0.941, 3.118, 8.073], [0.044, 8.936, 9.317], [7.823, 8.253, 9.053], [2.395, 0.167, 5.9], [4.849, 8.016, 12.2], [7.232, 0.855, 11.691], [8.362, 2.306, 6.592], [0.351, 7.451, 9.915], [4.749, 7.971, 5.183], [0.517, 7.113, 5.721], [4.431, 6.442, 5.568], [8.966, 9.279, 9.606], [0.293, 8.938, 7.72], [4.592, 1.409, 12.156], [5.069, 9.499, 5.642], [7.5, 9.532, 17.831], [9.116, 3.679, 18.405], [8.998, 0.286, 18.536], [3.686, 9.067, 22.118], [4.804, 7.318, 22.407], [6.168, 0.316, 23.879], [2.568, 5.542, 18.201], [3.685, 5.572, 22.119], [4.801, 0.317, 22.404], [3.678, 10.452, 16.442], [5.174, 2.18, 18.266], [7.467, 9.061, 23.508], [3.686, 2.069, 22.117], [10.385, 7.289, 20.279], [8.936, 5.564, 22.119], [6.213, 2.061, 21.921], [8.611, 0.311, 23.93], [0.02, 5.088, 17.957], [5.688, 3.508, 16.146], [2.218, 9.066, 23.512], [1.037, 5.585, 19.73], [3.362, 3.819, 23.931], [2.235, 3.86, 20.083], [5.089, 3.791, 20.307], [8.611, 3.81, 23.929], [4.801, 3.82, 22.405], [8.616, 7.313, 23.936], [7.464, 2.061, 23.505], [3.801, 0.382, 18.701], [5.029, 7.26, 20.285], [6.456, 5.813, 12.477], [2.216, 2.068, 23.507], [3.859, 7.245, 18.555], [0.92, 3.818, 23.881], [8.938, 9.061, 22.118], [1.047, 8.948, 19.789], [2.308, 0.231, 20.055], [10.055, 7.313, 22.41], [10.051, 3.813, 22.406], [0.967, 9.056, 21.928], [7.466, 5.562, 23.508], [10.289, 0.219, 20.207], [6.552, 9.013, 19.679], [3.368, 7.32, 23.938], [1.196, 2.038, 19.828], [7.57, 4.008, 19.659], [5.17, 5.564, 18.283], [5.073, 0.468, 20.251], [6.214, 9.059, 21.924], [6.174, 7.313, 23.881], [3.767, 3.811, 18.73], [2.346, 7.325, 19.897], [6.17, 3.816, 23.879], [2.216, 5.568, 23.511], [7.601, 0.247, 20.092], [0.963, 2.061, 21.923], [0.194, 2.207, 10.402], [6.509, 2.061, 19.792], [6.214, 5.563, 21.923], [3.771, 3.818, 16.645], [0.964, 5.562, 21.925], [10.212, 3.827, 20.241], [5.308, 9.812, 14.442], [3.362, 0.319, 23.929], [8.935, 2.06, 22.115], [5.614, 1.633, 15.52], [0.924, 7.312, 23.886], [0.92, 0.318, 23.88], [7.739, 3.83, 16.566], [6.438, 5.684, 19.873], [10.359, 2.054, 18.3], [10.052, 0.312, 22.406], [4.415, 6.474, 14.161], [5.369, 6.365, 10.733], [5.472, 9.859, 11.503], [9.5, 0.217, 16.373], [7.308, 9.409, 15.581], [1.922, 0.92, 11.999], [9.309, 8.279, 15.478], [8.474, 6.756, 9.182], [10.354, 9.086, 18.023], [7.524, 7.271, 19.589], [4.94, 9.058, 18.478], [7.86, 8.992, 12.699], [2.761, 3.258, 12.847], [6.476, 3.272, 12.104], [8.962, 2.4, 15.191], [1.729, 4.666, 16.257], [8.019, 3.394, 13.394], [2.645, 2.072, 18.377], [6.698, 7.331, 14.807], [8.168, 6.834, 13.482], [1.314, 9.19, 15.786], [2.463, 9.148, 18.15], [5.417, 4.409, 14.468]]}, "structure_after_r2SCAN": {"cell_angstrom": [10.5, 10.5, 29.0], "elements": "Si O O Si O O Si O O O O O O O O O O O Si Si O Si O O O O Si Si O O Si O O Si Si O Si O Si Si O O O O Si Si O O O O O O O Si Si O O O Si Si Si O O Si O O O Si O O O Si O Hf Hf O Hf O O O Hf O O Hf O O O O O O Hf Hf Hf O O O O Hf O Hf Hf O O Hf Hf O O Hf O Hf Hf O Hf O Hf O Hf O O O O O Hf O O Hf O O O Hf O O O O O O O O O O O Hf O Hf Ce Ce Ce O Gd O O O O O O O O Ce Ce Gd O O O Ce O O O", "tags": "11011001011100100110111101100100010001010000011110010010001101101000101011122212211221222112121122221112122112222112111122112212112121122122111211111111111111111111111", "positions_angstrom": [[10.151, 9.212, 16.13], [3.605, 6.7, 9.552], [6.627, 9.704, 5.206], [0.518, 0.868, 11.07], [9.322, 6.312, 11.747], [6.718, 4.893, 7.4], [4.509, 2.993, 8.113], [5.925, 2.817, 8.865], [7.6, 8.615, 7.497], [2.527, 5.874, 14.64], [7.747, 1.875, 18.02], [3.551, 7.741, 16.137], [5.556, 5.339, 5.062], [1.045, 4.351, 5.723], [4.217, 9.958, 9.738], [8.348, 3.036, 8.063], [1.243, 9.675, 5.337], [7.189, 4.544, 10.123], [3.071, 4.417, 11.578], [0.204, 8.68, 6.113], [4.604, 4.09, 11.068], [8.274, 0.079, 12.467], [3.104, 1.244, 14.217], [3.358, 5.902, 12.118], [4.457, 6.346, 7.182], [9.809, 0.417, 12.064], [4.404, 0.582, 14.914], [7.862, 9.688, 6.282], [9.864, 2.401, 6.026], [10.127, 4.861, 9.626], [4.021, 10.445, 8.222], [7.293, 3.114, 5.614], [2.915, 6.08, 5.089], [0.656, 3.609, 9.605], [3.371, 5.82, 8.245], [4.822, 3.277, 6.533], [7.117, 3.914, 8.643], [0.835, 10.192, 10.002], [1.555, 5.878, 5.979], [9.691, 6.327, 10.163], [3.652, 4.265, 8.662], [3.831, 10.454, 5.102], [1.917, 5.953, 7.56], [3.85, 1.557, 8.312], [6.113, 4.17, 6.061], [2.635, 9.051, 16.299], [6.47, 8.379, 9.974], [0.107, 3.261, 15.082], [8.02, 0.584, 13.998], [1.891, 1.73, 5.955], [5.171, 9.845, 7.241], [1.918, 4.175, 10.47], [8.015, 0.734, 6.771], [0.844, 2.901, 6.459], [3.06, 1.797, 12.698], [9.223, 9.119, 5.604], [2.683, 10.059, 7.387], [0.941, 3.118, 8.073], [0.033, 8.978, 9.306], [7.8, 8.317, 9.065], [2.395, 0.167, 5.9], [4.888, 7.975, 12.163], [7.175, 0.876, 11.55], [8.362, 2.306, 6.592], [0.322, 7.499, 9.928], [4.749, 7.971, 5.183], [0.517, 7.113, 5.721], [4.431, 6.442, 5.568], [8.957, 9.335, 9.598], [0.293, 8.938, 7.72], [4.544, 1.526, 12.095], [5.069, 9.499, 5.642], [7.364, 9.473, 17.627], [8.969, 3.613, 18.2], [8.844, 0.236, 18.318], [3.495, 8.992, 21.838], [4.612, 7.244, 22.127], [5.977, 0.241, 23.599], [2.443, 5.48, 17.985], [3.493, 5.498, 21.838], [4.61, 0.243, 22.124], [3.601, 10.42, 16.237], [5.062, 2.173, 18.011], [7.276, 8.987, 23.228], [3.495, 1.995, 21.836], [10.228, 7.216, 20.002], [8.745, 5.49, 21.839], [6.021, 1.987, 21.641], [8.42, 0.237, 23.649], [-0.124, 5.005, 17.711], [5.604, 3.482, 16.082], [2.027, 8.991, 23.231], [0.881, 5.526, 19.471], [3.171, 3.745, 23.651], [2.044, 3.787, 19.818], [4.911, 3.739, 20.05], [8.42, 3.736, 23.648], [4.61, 3.746, 22.124], [8.425, 7.239, 23.655], [7.272, 1.986, 23.225], [3.633, 0.304, 18.48], [4.832, 7.139, 20.011], [6.459, 5.778, 12.416], [2.024, 1.993, 23.226], [3.71, 7.17, 18.305], [0.728, 3.744, 23.6], [8.746, 8.987, 21.838], [0.889, 8.871, 19.537], [2.138, 0.148, 19.802], [9.864, 7.239, 22.13], [9.86, 3.738, 22.125], [0.775, 8.982, 21.647], [7.275, 5.488, 23.228], [10.127, 0.158, 19.946], [6.396, 8.955, 19.445], [3.176, 7.246, 23.657], [1.034, 1.964, 19.569], [7.39, 3.944, 19.406], [5.051, 5.466, 17.976], [4.914, 0.42, 19.984], [6.023, 8.985, 21.643], [5.983, 7.239, 23.601], [3.597, 3.739, 18.509], [2.178, 7.273, 19.617], [5.978, 3.742, 23.599], [2.024, 5.494, 23.23], [7.442, 0.192, 19.849], [0.771, 1.987, 21.643], [0.114, 2.284, 10.39], [6.357, 2.006, 19.546], [6.022, 5.489, 21.642], [3.65, 3.732, 16.429], [0.773, 5.487, 21.645], [10.037, 3.75, 19.988], [5.158, 9.894, 14.147], [3.17, 0.245, 23.649], [8.744, 1.986, 21.835], [5.563, 1.631, 15.361], [0.733, 7.238, 23.606], [0.729, 0.243, 23.6], [7.687, 3.807, 16.376], [6.268, 5.612, 19.609], [10.214, 1.997, 18.032], [9.86, 0.238, 22.125], [4.364, 6.438, 14.072], [5.383, 6.417, 10.659], [5.391, 9.89, 11.539], [9.36, 0.163, 16.149], [7.158, 9.427, 15.412], [1.882, 1.024, 11.921], [9.2, 8.242, 15.244], [8.414, 6.809, 9.247], [10.224, 9.035, 17.778], [7.335, 7.21, 19.359], [4.788, 8.986, 18.26], [7.826, 9.008, 12.574], [2.724, 3.378, 12.786], [6.426, 3.288, 12.004], [8.883, 2.359, 15.032], [1.629, 4.532, 16.019], [7.982, 3.377, 13.274], [2.514, 1.993, 18.161], [6.579, 7.358, 14.7], [8.12, 6.867, 13.404], [1.204, 9.183, 15.549], [2.332, 9.08, 17.899], [5.378, 4.424, 14.409]]}, "run_times": ["melt and quench of 2 cells with the learned potential PET-MAD, 64 runs (167 atoms): 2,707 to 6,148 s each on 4 vCPUs (AMD EPYC, Intel Xeon).", "r²SCAN relaxation in VASP, 127 runs (167 atoms): 1,610 to 22,745 s each on 16 vCPUs (AMD EPYC, Intel Xeon).", "HSE06 single point in VASP, 4 runs (167 atoms): 1,684 to 2,945 s each on 16 vCPUs (AMD EPYC, Intel Xeon).", "r²SCAN relaxation in VASP, with no result as it passed its time limit: 24,004 s on 16 vCPUs (Intel Xeon)."]}